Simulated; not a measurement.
{"formula": "MgIn8Sn2", "space_group": "C2/m", "property": "Bader charges", "method": {"name": "r²SCAN, with Bader's analysis of the density", "program": "our DFT code", "known_error": "In our tests on over 100 crystals, our DFT code's and VASP's mean charges of an element differed by 0.01 e in the median, and by about 0.3 e at most, in perchlorates, where our DFT code's match a calculation with all the electrons."}, "notes": ["Sites are numbered by element in the order of the structure's list, and are given only where an element's atoms differ by 0.05 e or more.", "A Bader charge is not an oxidation state: in a salt it's usually smaller, and in an alloy it also counts how the atoms share the space.", "Our own script averages the atoms' charges, and gives any maximum of the density on a bond between two like atoms of a non-metal or metalloid to those atoms.", "Electrons between the atoms, as in an electride, count as an atom's unless the density has a maximum there.", "The values leave out spin–orbit coupling.", "The remaining notes are on the crystal's structure and ground state.", "r²SCAN puts grey tin, the reference for Sn, about 0.1 eV per atom too far below white tin, the metal (against the real difference in Mehl et al., arXiv:2010.07168). So a metal's formation energy can be about 0.1 eV too high for each Sn atom, as our fit to measured intermetallics also finds, with a wide scatter. That changes its energy above the hull only where elemental Sn is a competing phase."], "values": {"mean_charges_e": {"Mg": 1.5, "In": -0.09, "Sn": -0.4}, "charges_of_unlike_sites_e": {"In1": -0.13, "In2": 0.07, "In3": -0.15}, "mean_basin_volumes_Å3": {"Mg": 7.4, "In": 29.9, "Sn": 33.5}}, "structure": {"cell": {"a": 12.187, "b": 9.403, "c": 5.486, "beta": 94.75}, "sites": [["Mg", "2a", 0, 0, 0], ["In", "4i", 0.2515, 0, 0.0946], ["In", "4i", 0.3923, 0, 0.6498], ["In", "8j", 0.0835, 0.2759, 0.8039], ["Sn", "4i", 0.131, 0, 0.5485]], "relaxed_in": "r²SCAN", "starting_structure": "a calculated one from the Alexandria database"}, "ground_state": {"method": "r²SCAN", "program": "our DFT code", "energy_above_hull_meV_per_atom": 96, "magnetic_order": "none"}, "run_times": {"this_property": ["Our DFT code, r²SCAN single point with Bader charges (11 atoms, 288 k-points): 19 s on 16 vCPUs (Intel Xeon)."]}}